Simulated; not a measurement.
{"formula": "Ca2Sc4P3O2", "space_group": "I4/mmm", "property": "plasma frequency and Fermi velocity", "method": {"name": "r²SCAN", "program": "The DFT code and BoltzTraP2 26.3.1", "known_error": "In our tests on 28 metals, its plasma frequencies missed the measured ones by 13% in the median and were mostly too high, most of all in the magnets Fe and FeSn, at 1.7 and 2.6 times the measured."}, "notes": ["BoltzTraP2 interpolated the bands from 273 irreducible k-points. The sums over the Fermi surface are at 300 K, without spin–orbit coupling. The plasma frequency is Drude's, unscreened. All electrons are taken to have one mean free path λ, which isn't calculated. Correlations that make electrons heavier are left out."], "structure": {"cell": {"a": 4.216, "c": 22.104}, "sites": [["Ca", "4e", 0, 0, 0.3032], ["Sc", "8g", 0, 0.5, 0.0777], ["P", "2a", 0, 0, 0], ["P", "4e", 0, 0, 0.1679], ["O", "4e", 0, 0, 0.411]], "relaxed_in": "r²SCAN", "starting_structure": "a calculated one from the Alexandria database"}, "values": {"plasma_frequency_eV": 2.71, "rms_fermi_velocity_1e5_m_per_s": 3.64, "resistivity_times_mean_free_path_1e-16_ohm_m2": 26.1, "lowest_plasma_frequency_eV": 0.87, "highest_plasma_frequency_eV": 3.27, "resistivity_times_mean_free_path_along_best_axis_1e-16_ohm_m2": 18.1, "resistivity_times_mean_free_path_along_worst_axis_1e-16_ohm_m2": 217}, "ground_state": {"method": "r²SCAN", "program": "dft", "energy_above_hull_meV_per_atom": 38, "magnetic_order": "none"}, "notes_on_the_results": {"notes": ["The plasma frequency is 3.27 eV in the ab plane and 0.87 along c, with a root mean square of 2.71. On their own k-mesh, these sums have 0.38 states per eV and atom at the Fermi level.", "The resistivity times λ is 18.1 × 10⁻¹⁶ Ω m² in the ab plane and 217 along c, with a harmonic mean of 26.1."]}, "run_times": {"this_property": ["r²SCAN single point with band energies (11 atoms, 256 k-points, bands at 60 k-points): 17 s on 4 vCPUs (AMD EPYC).", "r²SCAN single point with band energies, 4 runs (11 atoms, 256 k-points): from 9 s (bands at 106 k-points) to 18 s (bands at 320 k-points) on 16 vCPUs (AMD EPYC), summing to 59 s.", "BoltzTraP2, band interpolation and Boltzmann transport, 3 runs (11 atoms, 5 bands): from 2 s (60 irreducible k-points) to 3 s (273 irreducible k-points) on 4 vCPUs (Intel Xeon), summing to 7 s.", "Together these used 17 vCPU-minutes."]}}